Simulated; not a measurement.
{"formula": "CaHfZnSb3", "space_group": "P2_1/m", "property": "plasma frequency and Fermi velocity", "method": {"name": "r²SCAN+rVV10", "program": "The DFT code and BoltzTraP2 26.3.1", "known_error": "In our tests on 28 metals, its plasma frequencies missed the measured ones by 13% in the median and were mostly too high, most of all in the magnets Fe and FeSn, at 1.7 and 2.6 times the measured."}, "notes": ["BoltzTraP2 interpolated the bands from 504 irreducible k-points. The sums over the Fermi surface are at 300 K, without spin–orbit coupling. The plasma frequency is Drude's, unscreened. All electrons are taken to have one mean free path λ, which isn't calculated. Correlations that make electrons heavier are left out."], "values": {"plasma_frequency_eV": 3.16, "rms_fermi_velocity_1e5_m_per_s": 6.29, "resistivity_times_mean_free_path_1e-16_ohm_m2": 32.2, "lowest_plasma_frequency_eV": 2.13, "highest_plasma_frequency_eV": 3.59, "resistivity_times_mean_free_path_along_best_axis_1e-16_ohm_m2": 24.5, "resistivity_times_mean_free_path_along_worst_axis_1e-16_ohm_m2": 67.4}, "structure": {"cell": {"a": 7.545, "b": 4.166, "c": 10.445, "beta": 106.87}, "sites": [["Ca", "2e", 0.2551, 0.25, 0.3083], ["Hf", "2e", 0.6806, 0.25, 0.164], ["Zn", "2e", 0.0917, 0.25, 0.6014], ["Sb", "2e", 0.0646, 0.25, 0.85], ["Sb", "2e", 0.5986, 0.25, 0.8735], ["Sb", "2e", 0.7161, 0.25, 0.4506]], "relaxed_in": "r²SCAN+rVV10", "starting_structure": "a calculated one from the Alexandria database"}, "ground_state": {"method": "r²SCAN+rVV10", "program": "dft", "energy_above_hull_meV_per_atom": 80, "magnetic_order": "none"}, "notes_on_the_results": {"notes": ["The plasma frequency is 3.59 eV along b, 3.53 at 4° from the normal to the bc plane and 2.13 at 4° from c, with a root mean square of 3.16. On their own k-mesh, these sums have 0.25 states per eV and atom at the Fermi level.", "The resistivity times λ is 24.5 × 10⁻¹⁶ Ω m² along b, 26.7 at 4° from the normal to the bc plane and 67.4 at 4° from c, with a harmonic mean of 32.2."]}, "run_times": {"this_property": ["r²SCAN+rVV10 single point with band energies, 5 runs (12 atoms, 144 k-points): from 14 s (bands at 74 k-points) to 57 s (bands at 320 k-points) on 16 vCPUs (Intel Xeon), summing to 3.2 min.", "BoltzTraP2, band interpolation and Boltzmann transport, 3 runs (12 atoms, 5 bands): from 5 s (74 irreducible k-points) to 7 s (189 irreducible k-points) on 4 vCPUs (Intel Xeon), summing to 17 s.", "Together these used 53 vCPU-minutes."]}}